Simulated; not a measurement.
{"series": "on hydroxylated monoclinic HfO₂(-111), with 2.3 terminal OH and 2.3 bridging OH per nm²: MCl₅ binds at O–H and loses Cl as HCl", "what_changes": "the central atom M", "about": "These values are gathered from the members' own records, and the series may have further members that aren't given here. A pair of members is compared in the methods that have both. The methods disagree on it if two put it in opposite orders, each by more than any stated margin, and it's otherwise too close to tell if one is within that margin. Signs are counted likewise. A percentage is null where the mean size is within the margin. Agreement between methods doesn't show that they're right.", "quantities": [{"quantity": "the barrier from the lowest earlier minimum on the surface to the saddle, in eV"}, {"quantity": "the largest rise on the whole way from the reactants to the products, any desorption included, in eV"}, {"quantity": "the saddle's energy from the gas, in eV"}, {"quantity": "the adsorption energy, in eV", "methods_and_checks": ["Plane-wave PAW DFT on slabs in the DFT code, with no zero-point terms. A learned potential proposed the structures, r²SCAN+rVV10 converged them, and any other method is a single point on those. This sort of step missed our check against measurements. Against 4 measured apparent activation energies, of silanes with silica's OH and of water with Al–CH₃, with zero-point terms added, r²SCAN+rVV10 was off by 0.27 eV on average (31% of their mean size), and too low in 2. On the same structures the error was 0.26 eV (30%) in HSE06-D3(BJ), 0.28 eV (33%) in rev-vdW-DF2, 0.48 eV (56%) in RPBE. Of 5 differences over 0.3 eV between those cases, r²SCAN+rVV10 had the right sign in 3, and was off by 0.45 eV (55%) on average. One reference was measured in supercritical CO₂, and one is our slope through two measured rates. No barrier of a metal precursor, or on a nitride, was checked. As a rough test of energies, one molecule's ligand exchanges in r²SCAN+rVV10 released this share of a whole cycle's measured heat, which includes the film's condensation: 72% for Al₂O₃. RPBE has no dispersion term, so can put a state that dispersion binds, as it does a large adsorbed molecule, far too high. The methods' agreement is therefore also counted without it."], "members": [{"member": "Mo", "note": "Its own record lists a doubt. In its adsorbed state a bond of the surface's own has already changed. A deeper minimum, in which a bond had already parted, isn't counted.", "r²SCAN+rVV10": -3.06, "HSE06-D3(BJ)": -3.28, "rev-vdW-DF2": -2.58, "RPBE": -0.89}, {"member": "Ta", "note": "Its own record lists a doubt. In its adsorbed state a bond of the surface's own has already changed. Its largest rise ends at a product far above its lowest.", "r²SCAN+rVV10": -3.07, "HSE06-D3(BJ)": -3.38, "rev-vdW-DF2": -2.61, "RPBE": -1.08, "ωB97M-V": -3.26}, {"member": "W", "note": "Its own record lists a doubt. In its adsorbed state a bond of the surface's own has already changed.", "r²SCAN+rVV10": -3.36, "HSE06-D3(BJ)": -3.68, "rev-vdW-DF2": -2.88, "RPBE": -1.34}], "agreement": {"margin": 0.03, "all methods but RPBE": {"on_each_member's_sign": {"agree": 3, "disagree": 0}, "on_each_pair's_order": {"agree": 2, "disagree": 0, "too_close_to_tell": 1}}, "all methods": {"on_each_member's_sign": {"agree": 3, "disagree": 0}, "on_each_pair's_order": {"agree": 2, "disagree": 0, "too_close_to_tell": 1}}, "HSE06-D3(BJ) against r²SCAN+rVV10": {"on_each_member's_sign": {"agree": 3, "disagree": 0}, "on_each_pair's_order": {"agree": 2, "disagree": 0, "too_close_to_tell": 1}, "mean_difference": -0.283, "mean_absolute_difference_as_percent_of_the_mean_size": 9.0, "mean_absolute_difference_in_changes_between_members_as_percent_of_their_mean_size": 33.3}, "rev-vdW-DF2 against r²SCAN+rVV10": {"on_each_member's_sign": {"agree": 3, "disagree": 0}, "on_each_pair's_order": {"agree": 2, "disagree": 0, "too_close_to_tell": 1}, "mean_difference": 0.473, "mean_absolute_difference_as_percent_of_the_mean_size": 15.0, "mean_absolute_difference_in_changes_between_members_as_percent_of_their_mean_size": 6.7}, "RPBE against r²SCAN+rVV10": {"on_each_member's_sign": {"agree": 3, "disagree": 0}, "on_each_pair's_order": {"agree": 2, "disagree": 0, "too_close_to_tell": 1}, "mean_difference": 2.06, "mean_absolute_difference_as_percent_of_the_mean_size": 65.1, "mean_absolute_difference_in_changes_between_members_as_percent_of_their_mean_size": 60.0}}}, {"quantity": "the reaction energy, in eV", "methods_and_checks": ["Plane-wave PAW DFT on slabs in the DFT code, with no zero-point terms. A learned potential proposed the structures, r²SCAN+rVV10 converged them, and any other method is a single point on those. This sort of step missed our check against measurements. Against 4 measured apparent activation energies, of silanes with silica's OH and of water with Al–CH₃, with zero-point terms added, r²SCAN+rVV10 was off by 0.27 eV on average (31% of their mean size), and too low in 2. On the same structures the error was 0.26 eV (30%) in HSE06-D3(BJ), 0.28 eV (33%) in rev-vdW-DF2, 0.48 eV (56%) in RPBE. Of 5 differences over 0.3 eV between those cases, r²SCAN+rVV10 had the right sign in 3, and was off by 0.45 eV (55%) on average. One reference was measured in supercritical CO₂, and one is our slope through two measured rates. No barrier of a metal precursor, or on a nitride, was checked. As a rough test of energies, one molecule's ligand exchanges in r²SCAN+rVV10 released this share of a whole cycle's measured heat, which includes the film's condensation: 72% for Al₂O₃. RPBE has no dispersion term, so can put a state that dispersion binds, as it does a large adsorbed molecule, far too high. The methods' agreement is therefore also counted without it."], "members": [{"member": "Mo", "note": "Its own record lists a doubt. A deeper minimum, in which a bond had already parted, isn't counted.", "r²SCAN+rVV10": -2.9, "HSE06-D3(BJ)": -3.16, "rev-vdW-DF2": -2.37, "RPBE": -0.94}, {"member": "Ta", "note": "Its value was withheld."}, {"member": "W", "note": "Its own record lists a doubt.", "r²SCAN+rVV10": -2.49, "HSE06-D3(BJ)": -2.78, "rev-vdW-DF2": -2.04, "RPBE": -0.72}], "agreement": {"margin": 0.03, "all methods but RPBE": {"on_each_member's_sign": {"agree": 2, "disagree": 0}, "on_each_pair's_order": {"agree": 1, "disagree": 0}}, "all methods": {"on_each_member's_sign": {"agree": 2, "disagree": 0}, "on_each_pair's_order": {"agree": 1, "disagree": 0}}, "HSE06-D3(BJ) against r²SCAN+rVV10": {"on_each_member's_sign": {"agree": 2, "disagree": 0}, "on_each_pair's_order": {"agree": 1, "disagree": 0}, "mean_difference": -0.275, "mean_absolute_difference_as_percent_of_the_mean_size": 10.2, "mean_absolute_difference_in_changes_between_members_as_percent_of_their_mean_size": 7.3}, "rev-vdW-DF2 against r²SCAN+rVV10": {"on_each_member's_sign": {"agree": 2, "disagree": 0}, "on_each_pair's_order": {"agree": 1, "disagree": 0}, "mean_difference": 0.49, "mean_absolute_difference_as_percent_of_the_mean_size": 18.2, "mean_absolute_difference_in_changes_between_members_as_percent_of_their_mean_size": 19.5}, "RPBE against r²SCAN+rVV10": {"on_each_member's_sign": {"agree": 2, "disagree": 0}, "on_each_pair's_order": {"agree": 1, "disagree": 0}, "mean_difference": 1.87, "mean_absolute_difference_as_percent_of_the_mean_size": 69.2, "mean_absolute_difference_in_changes_between_members_as_percent_of_their_mean_size": 46.3}}}]}